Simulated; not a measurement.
{"formula": "Ca2Rh4CuSb3", "space_group": "P-4m2", "property": "optical response and colour of a metal", "method": {"name": "r²SCAN", "program": "dft", "known_error": "In our tests on 21 metals, its reflectance near 633 nm missed the measured one by 4 percentage points in the median, but by 19 to 28 in copper, TiN and AuAl₂, and in an earlier test by 38 in VN."}, "notes": ["The spectrum is that of independent particles, without local fields or spin–orbit coupling. The free electrons' damping isn't calculated, but taken as 0.1 eV. The transitions between bands are smeared by 0.1 eV, and their lifetimes, which would smooth peaks and dips, are left out.", "A reflectance is a flat surface's at normal incidence, and the colour is that of its mirror reflection in daylight. They and ε are means over polarisations. The film is free-standing and has that mean ε, and the sunlight is AM1.5G. The sphere is far smaller than the wavelength, and a value for a range is a mean over photon energy.", "The lowest plasmon is taken as the first energy at which ε₁ rises through zero with an ε₂ under 2, or under 5 if that zero is sharp. The strongest peak of energy loss can lie far higher. Over 8 eV ε₁ often grazes zero, so the plasmon can be many eV wide, and another zero could have counted. Its energy hasn't been tested against measurement."], "values": {"unscreened_plasma_energy_of_free_electrons_eV": 3.68, "least_unscreened_plasma_energy_over_polarisations_eV": 3.42, "polarisation_of_plasmon_and_onset": "across c", "lowest_plasmon_eV": 14.31, "interband_onset_eV": null, "reflectance_percent": {"450 nm": 50, "550 nm": 51, "633 nm": 53, "650 nm": 55}, "permittivity_at_633_nm": {"ε1": -3.5, "ε2": 13}, "interband_ε2": {"0.5 eV": 51, "0.75 eV": 35, "1 eV": 34, "1.25 eV": 31, "1.5 eV": 22, "2 eV": 13, "3 eV": 8.7, "5 eV": 5.8}, "plasmonic_quality_−ε1/ε2_at_633_nm": 0.26, "colour_CIELAB": {"L*": 77, "a*": 0, "b*": 2, "C*": 2}, "sunlight_absorbed_by_an_opaque_piece_percent": 42, "daylight_through_a_10_nm_film_percent": 32, "width_of_hyperbolic_range_eV": 0.0, "absorption_of_a_small_sphere_in_water_um2_per_um3": {"400 to 700 nm": 23, "700 to 1350 nm": 6.1}, "mean_interband_ε2_from_800_to_2500_nm": 33}, "structure": {"cell": {"a": 4.273, "c": 10.935}, "sites": [["Ca", "2g", 0, 0.5, 0.264], ["Rh", "1a", 0, 0, 0], ["Rh", "1b", 0.5, 0.5, 0], ["Rh", "2g", 0, 0.5, 0.6307], ["Cu", "1c", 0.5, 0.5, 0.5], ["Sb", "1d", 0, 0, 0.5], ["Sb", "2g", 0, 0.5, 0.8634]], "relaxed_in": "r²SCAN", "starting_structure": "a calculated one from the Alexandria database"}, "ground_state": {"method": "r²SCAN", "program": "dft", "energy_above_hull_meV_per_atom": 38, "magnetic_order": "none"}, "notes_on_the_results": {"notes": ["The free electrons' plasma energy is 3.68 eV (3.8 across c and 3.4 along c). The plasmon is given for light polarised across c, where the crystal conducts best. That polarisation's ε₁ first rises through zero at 2.01 eV, but with an ε₂ of 13 that is too damped to count as a plasmon. The lowest zero that is sharp, or has little loss, is the plasmon at 14.31 eV.", "For light polarised across c, the ε₂ of the transitions between bands is already over 1 at 0.3 eV, the lowest energy that is looked at, so no onset is given. A clear window, in which it stays under 1 just above the plasmon, is looked for only where the plasmon lies under 5 eV.", "At 633 nm, by axis, ε is −0.54 + 13i across c and −9.5 + 14i along c. Depending on the polarisation, it reflects 48% across c and 65% along c, a contrast of 17 points.", "The absorption of a small sphere of it in water has no strong, clear peak between 0.5 and 5 eV, but rises to 55 μm² per μm³ by 5 eV. The sphere's plasmon needs ε₁ near −3.5 and a small ε₂.", "From 5.08 eV to 6.15 eV, ε₁ is negative for one polarisation and positive for another, and that is the widest of several such stretches. But to count as hyperbolic it has to be larger in size than ε₂ in both, and no such range is 0.05 eV wide. Within that stretch it comes nearest at 5.64 eV, where ε is 1.8 + 5.2i across c and −1.3 + 5.4i along c."]}, "run_times": {"this_property": ["r²SCAN single point with independent-particle optics (10 atoms, 294 k-points, 147-point k-mesh for the optics, 167 bands, k·p interpolation between the k-points): 91 s on 4 vCPUs (AMD EPYC)."]}}